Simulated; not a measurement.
{"formula": "ScGe", "space_group": "Cmcm", "property": "relaxed structure and formation energy", "method": {"name": "r²SCAN", "program": "dft", "known_error": "On alloys and other crystals with few anions or none in our tests, it missed measured formation enthalpies by 0.05 eV per atom and volumes by 1.5% on average."}, "notes": ["A learned potential took the relaxation's first steps, and DFT finished it. No distortion of lower symmetry was looked for, except any that an order of spins or orbitals brings, so the crystal may be unstable against one.", "The hull is built from a list of measured and predicted phases of these elements, in the same method. Most of those were relaxed by a learned potential and then loosely by DFT, which in a few left the potential's cell as it was.", "In our tests the cohesive energies of 22 transition metals missed by 0.4 eV per atom on average, and a compound carries its elements' errors in proportion.", "The states at the Fermi level are averaged over about 0.1 eV.", "The formation energy is relative to hcp Sc (ferromagnetic in r²SCAN, unlike the real metal; the moments lower it by about 40 meV per atom) and diamond Ge.", "Our list of phases has no other structure of this formula, so none was compared."], "values": {"formation_energy_eV_per_atom": -0.895, "energy_above_hull_meV_per_atom": 0, "cohesive_energy_eV_per_atom": 4.85, "band_gap_eV": 0.0, "states_at_fermi_level_per_eV_per_atom": 0.47, "unenhanced_sommerfeld_coefficient_mJ_per_K2_per_mol_of_atoms": 1.11, "density_g_per_cm3": 5.12, "volume_Å3_per_atom": 19.06, "magnetic_order": "none", "dimensions_of_bonding": 3, "is_polar": false, "nearest_neighbours_Å": {"Ge–Ge": 2.61, "Sc–Ge": 2.76}, "neighbours": {"Sc": "7 Ge (1 at 2.76, 4 at 2.79 and 2 at 3.04 Å) and 6 Sc (2 at 3.33 and 4 at 3.58 Å)", "Ge": "2 Ge at 2.61 Å and 7 Sc (1 at 2.76, 4 at 2.79 and 2 at 3.04 Å)"}, "lowest_mixture_of_other_formulas": [{"formula": "Sc11Ge10", "space_group": "I4/mmm", "share_of_atoms": 0.75, "formation_energy_eV_per_atom": -0.891, "structure_is_from": "the Materials Project"}, {"formula": "Sc3Ge4", "space_group": "Cmcm", "share_of_atoms": 0.25, "formation_energy_eV_per_atom": -0.741, "structure_is_by_analogy": true}], "energy_above_that_mixture_meV_per_atom": -41}, "structure": {"cell": {"a": 4.013, "b": 10.085, "c": 3.767}, "sites": [["Sc", "4c", 0, 0.1364, 0.25], ["Ge", "4c", 0, 0.4102, 0.25]], "relaxed_in": "r²SCAN", "before_relaxation": {"source": "a calculated one from the Materials Project", "space_group": "Cmcm", "cell": {"a": 4.01, "b": 10.102, "c": 3.775}, "sites": [["Sc", "4c", 0, 0.137, 0.25], ["Ge", "4c", 0, 0.4105, 0.25]]}}, "notes_on_the_results": {"notes": ["The relaxed crystal is itself among the listed phases, one from the Materials Project, and the Materials Project or the COD lists a sample in its space group.", "No lower state came from starting with parallel spins."]}, "run_times": {"relaxation_and_ground_state": ["r²SCAN single point, 4 runs (4 atoms): from 4 s (400 k-points, light settings) to 21 s (400 k-points, spin-polarised, light settings) on 4 vCPUs (AMD EPYC), summing to 42 s.", "r²SCAN relaxation (4 atoms, 480 k-points, 5 steps): 31 s on 4 vCPUs (AMD EPYC).", "r²SCAN relaxation (4 atoms, 2,880 k-points, 5 steps): 44 s on 16 vCPUs (Intel Xeon).", "r²SCAN single point with band energies (4 atoms, 576 k-points, bands at 462 k-points): 14 s on 4 vCPUs (AMD EPYC).", "Together these used 18 vCPU-minutes."]}}